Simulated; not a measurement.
{"formula": "Fe2O2(TeO3)", "space_group": "P2_1/c", "property": "surface energy and band edges", "of": {"face": "(1 0 0)", "termination": "O, with Te at 0.49 Å beneath it as cut"}, "method": {"name": "r²SCAN+U (U = 2.5 eV on Fe) on a slab, with HSE06 for the band edges that are marked so", "program": "dft", "known_error": "Magnets with a gap are untested, and on ten faces of other crystals ionisation energies were on average 0.8 eV too low in r²SCAN and 0.4 eV off in HSE06, and up to 1.7 and 1.1 too low. No slab in those tests had a U."}, "notes": ["The slab was started in the crystal's magnetic order, and no other was tried at the face.", "The band edges are the crystal's own, and leave out the face's states in the gap.", "The moments are sizes, for each element's outermost atoms, however deep those lie. Each is within a sphere whose radius is about 0.4 of its atom's shortest bond, so a change in that bond at the face changes the value by that alone.", "The cut breaks 7.4 Te–O (1.89 Å) bonds per nm², for the two new faces together.", "With a U, the d or f electrons at a face may have several states, and no other was sought.", "The slab is bare and stoichiometric. A learned potential (PET-OMat) chose its cut and starting positions, from which r²SCAN+U relaxed it, with its middle held. A reconstruction may have been missed.", "The values leave out spin–orbit coupling.", "The remaining notes are on the crystal's structure and ground state.", "In our tests on oxides, the gap in r²SCAN with a U missed measured ones by 0.5 eV on average, and was about as often too wide as too narrow.", "r²SCAN+U can choose the wrong magnetic order, or give one to a crystal that really has none."], "structure": {"cell": {"a": 7.699, "b": 4.955, "c": 10.878, "beta": 103.07}, "sites": [["Fe", "4e", 0.0322, 0.0634, 0.3675], ["Fe", "4e", 0.1838, 0.04, 0.0928], ["Te", "4e", 0.3582, 0.5513, 0.3359], ["O", "4e", 0.0519, 0.7505, 0.4847], ["O", "4e", 0.0945, 0.625, 0.7308], ["O", "4e", 0.2321, 0.1056, 0.6851], ["O", "4e", 0.2594, 0.2078, 0.9362], ["O", "4e", 0.4233, 0.6293, 0.6576]], "relaxed_in": "r²SCAN+U (U = 2.5 eV on Fe)", "starting_structure": "a calculated one from the Materials Project", "slab": {"atoms": 96, "thickness_A": 22.5, "surface_cell": {"a": 4.96, "b": 10.88, "gamma": 90.0}}}, "values": {"surface_energy_J_per_m2": 0.67, "ionisation_energy_eV": 6.23, "electron_affinity_eV": 3.78, "ionisation_energy_hse06_eV": 6.86, "electron_affinity_hse06_eV": 3.45, "gap_at_face_eV": 2.3, "empty_surface_states_below_conduction_bottom_eV": 0.15, "tensile_surface_stress_averaged_over_directions_N_per_m": -0.3, "outer_atoms_move_out_from_slab_middle_A": {"O": -0.07}, "moment_within_spheres_of_topmost_atoms_μB": {"Fe": 3.81}, "their_moment_within_spheres_in_the_crystal_μB": {"Fe": 3.95}}, "ground_state": {"method": "r²SCAN+U", "program": "dft", "energy_above_hull_meV_per_atom": 1, "magnetic_order": "antiferromagnetic"}, "notes_on_the_results": {"notes": ["Relaxing forms new Te–O bonds of 1.90 Å in place of severed ones."]}, "run_times": {"this_property": ["The learned potential PET-OMat, first guess at the structure, which DFT may not use (32 atoms): 11 s on 4 vCPUs (AMD EPYC).", "The learned potential PET-OMat, screening and relaxations of candidate slabs, 4 runs: from 90 s (at most 96 atoms, 1 face) to 8.8 min (at most 96 atoms, 12 faces) on 16 vCPUs (AMD EPYC), summing to 18 min.", "r²SCAN+U relaxation in a fixed cell, 7 runs (spin-polarised, cell with vacuum): from 57 s (32 atoms, 12 k-points, 8 steps) to 4.4 min (96 atoms, 8 k-points, 8 steps) on 16 vCPUs (AMD EPYC), summing to 17 min.", "r²SCAN+U single point, 13 runs (spin-polarised): from 19 s (32 atoms, 6 k-points, cell with vacuum) to 2.4 min (96 atoms, 10 k-points, cell with vacuum) on 16 vCPUs (AMD EPYC), summing to 12 min.", "r²SCAN+U single point with band energies, 4 runs (spin-polarised): from 14 s (32 atoms, 18 k-points, bands at 1 k-point) to 5.5 min (96 atoms, 10 k-points, bands at 22 k-points, cell with vacuum) on 16 vCPUs (AMD EPYC), summing to 14 min.", "HSE06 single point with band energies (32 atoms, 18 k-points, bands at 5 k-points, spin-polarised): 1.7 min on 16 vCPUs (AMD EPYC).", "HSE06 single point, 3 runs (6 k-points, spin-polarised, cell with vacuum): from 85 s (32 atoms) to 5.5 min (64 atoms) on 16 vCPUs (AMD EPYC), summing to 11 min.", "Together these used 20 vCPU-hours.", "These runs were for 4 cuts of its faces together."]}}